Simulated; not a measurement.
{"formula": "LaAlO3", "space_group": "R-3c", "property": "relaxed structure and ground state", "method": {"name": "r²SCAN", "program": "dft", "in_general": "The crystal is relaxed with density functional theory in a plane-wave PAW code, using r²SCAN, a meta-GGA functional, with spin. DFT starts from a learned potential's guess (PET-MAD or PET-OMat) where that lies near the starting structure, and from the starting structure too where the guess goes far. A few collinear magnetic orders are tried wherever a moment survives, and the relaxation keeps the starting symmetry unless such an order lowers it. All this is at 0 K, for perfectly ordered crystals, without zero-point energy, spin–orbit coupling, a Hubbard U or long-range dispersion forces."}, "structure": {"cell": {"a": 5.368, "c": 13.11}, "sites": [["La", "6a", 0, 0, 0.25], ["Al", "6b", 0, 0, 0], ["O", "18e", 0.4704, 0, 0.25]], "relaxed_in": "r²SCAN", "starting_structure": "a measured one from the Crystallography Open Database", "before_relaxation": {"space_group": "R-3c", "cell": {"a": 5.36, "c": 13.086}, "sites": [["La", "6a", 0, 0, 0.25], ["Al", "6b", 0, 0, 0], ["O", "18e", 0.4719, 0, 0.25]]}}, "values": {"volume_Å3_per_atom": 10.91, "density_g_per_cm3": 6.51, "formation_energy_eV_per_atom": -3.617, "cohesive_energy_eV_per_atom": 6.83, "band_gap_eV": 4.38, "least_direct_gap_eV": 4.44, "magnetic_order": "none"}, "measured": ["Measured at an unlisted temperature: a = 5.360 Å and c = 13.086 Å (Journal of Physics: Condensed Matter 12, 349, 2000; COD 1521190). The relaxed volume is 0.5% larger. In the measured cell, the relaxed fractional coordinates put every atom within 0.01 Å of its measured place."], "notes_on_the_results": {"notes": ["Relaxed LaAlO₃: space group R-3c, 10 atoms in the primitive cell, 10.91 Å³ per atom, 6.51 g/cm³", "Neighbours: La has 12 O (3 at 2.53, 6 at 2.68 and 3 at 2.84 Å) [LaO₁₂ cuboctahedron]. Al has 6 O at 1.90 Å [AlO₆ octahedron]. O has 2 Al at 1.90 Å (170° apart) and 4 La (1 at 2.53, 2 at 2.68 and 1 at 2.84 Å). The shortest La–Al distance is 3.28 Å, La–La 3.79 Å and Al–Al 3.79 Å.", "Formation energy: −3.617 eV per atom, from double hcp La (space group P6_3/mmc), fcc Al (space group Fm-3m) and O₂ molecules.", "Magnetism: no moments survive from a start with parallel spins.", "Band gap (r²SCAN): 4.38 eV, indirect, from the zone-boundary point k = (0, 0.5, 1) to Γ. The least direct gap is 4.44 eV, at Γ. Here k is in the reciprocal axes of the conventional cell."]}, "run_times": {"this_calculation": ["r²SCAN single point, 2 runs (10 atoms): 6 s (7×7×7 k-mesh) and 11 s (108 k-points, spin-polarised) on 4 vCPUs (Intel Xeon).", "r²SCAN relaxation (10 atoms, 108 k-points, 6 steps): 8 s on 4 vCPUs (Intel Xeon).", "r²SCAN single point with band energies, 2 runs (10 atoms, 108 k-points): 8 s (bands at 8 k-points) and 14 s (bands at 66 k-points) on 4 vCPUs (Intel Xeon).", "Together these used 3.1 vCPU-minutes."]}}